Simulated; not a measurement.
{"formula": "LaYPdAu", "space_group": "Amm2", "property": "optical response and colour of a metal", "method": {"name": "r²SCAN", "program": "dft", "known_error": "In our tests on 21 metals, its reflectance near 633 nm missed the measured one by 4 percentage points in the median, but by 19 to 28 in copper, TiN and AuAl₂, and in an earlier test by 38 in VN."}, "notes": ["The spectrum is that of independent particles, without local fields or spin–orbit coupling. The free electrons' damping isn't calculated, but taken as 0.1 eV. The transitions between bands are smeared by 0.1 eV, and their lifetimes, which would smooth peaks and dips, are left out.", "A reflectance is a flat surface's at normal incidence, and the colour is that of its mirror reflection in daylight. They and ε are means over polarisations. The film is free-standing and has that mean ε, and the sunlight is AM1.5G. The sphere is far smaller than the wavelength, and a value for a range is a mean over photon energy.", "r²SCAN puts the filled d bands of Au too high, so any transitions from them begin too low, in a true metal by some tenths of an eV. r²SCAN misplaces the f levels of La, so the transitions from or to them are unreliable.", "The lowest plasmon is taken as the first energy at which ε₁ rises through zero with an ε₂ under 2, or under 5 if that zero is sharp. The strongest peak of energy loss can lie far higher. Over 8 eV ε₁ often grazes zero, so the plasmon can be many eV wide, and another zero could have counted. Its energy hasn't been tested against measurement."], "values": {"unscreened_plasma_energy_of_free_electrons_eV": 4.03, "least_unscreened_plasma_energy_over_polarisations_eV": 3.18, "polarisation_of_plasmon_and_onset": "along b", "lowest_plasmon_eV": 11.63, "interband_onset_eV": null, "reflectance_percent": {"450 nm": 44, "550 nm": 47, "633 nm": 46, "650 nm": 47}, "permittivity_at_633_nm": {"ε1": -0.75, "ε2": 12}, "interband_ε2": {"0.5 eV": 69, "0.75 eV": 49, "1 eV": 30, "1.25 eV": 21, "1.5 eV": 13, "2 eV": 12, "3 eV": 7.9, "5 eV": 6.1}, "plasmonic_quality_−ε1/ε2_at_633_nm": 0.06, "colour_CIELAB": {"L*": 74, "a*": -2, "b*": 3, "C*": 4}, "sunlight_absorbed_by_an_opaque_piece_percent": 42, "daylight_through_a_10_nm_film_percent": 36, "width_of_hyperbolic_range_eV": 0.0, "absorption_of_a_small_sphere_in_water_um2_per_um3": {"400 to 700 nm": 24, "700 to 1350 nm": 7.7}, "mean_interband_ε2_from_800_to_2500_nm": 34}, "structure": {"cell": {"a": 4.792, "b": 3.908, "c": 10.656}, "sites": [["La", "2a", 0, 0, 0], ["Y", "2b", 0.5, 0, 0.2748], ["Pd", "2a", 0, 0, 0.7267], ["Au", "2b", 0.5, 0, 0.5586]], "relaxed_in": "r²SCAN", "starting_structure": "a calculated one from the Alexandria database"}, "ground_state": {"method": "r²SCAN", "program": "dft", "energy_above_hull_meV_per_atom": 23, "magnetic_order": "none"}, "notes_on_the_results": {"notes": ["The free electrons' plasma energy is 4.03 eV (4.3 along a, 4.5 along b and 3.2 along c). The plasmon is given for light polarised along b, where the crystal conducts best. That polarisation's ε₁ first rises through zero at 3.23 eV, but with an ε₂ of 6.1 that is too damped to count as a plasmon. The lowest zero that is sharp, or has little loss, is the plasmon at 11.63 eV.", "Up to 8 eV, the mean ε₂ of the transitions between bands has a local peak of 69 at 0.5 eV. For light polarised along b, the ε₂ of the transitions between bands is already over 1 at 0.3 eV, the lowest energy that is looked at, so no onset is given. A clear window, in which it stays under 1 just above the plasmon, is looked for only where the plasmon lies under 5 eV.", "At 633 nm, by axis, ε is −0.96 + 7.1i along a, −1.1 + 12i along b and −0.16 + 16i along c. Depending on the polarisation, it reflects 40% along a, 47% along b and 51% along c, a contrast of 11 points.", "The absorption of a small sphere of it in water has no strong, clear peak between 0.5 and 5 eV, but rises to 71 μm² per μm³ by 5 eV. The sphere's plasmon needs ε₁ near −3.5 and a small ε₂.", "From 3.30 eV to 5.96 eV, ε₁ is negative for one polarisation and positive for another, and that is the widest of several such stretches. But to count as hyperbolic it has to be larger in size than ε₂ in both, and no such range is 0.05 eV wide. Within that stretch it comes nearest at 4.64 eV, where ε is −1.5 + 9.1i along a, 2.1 + 6.6i along b and −2.0 + 6.8i along c."]}, "run_times": {"this_property": ["r²SCAN single point with independent-particle optics (4 atoms, 576 k-points, 82 bands, k·p interpolation between the k-points): 70 s on 4 vCPUs (AMD EPYC)."]}}